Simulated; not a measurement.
{"material": "amorphous AlN on InGaAs₂", "family": "amorphous insulators on silicon, germanium and other cubic channels", "design": {"channel": "InGaAs2", "host": "Al", "guest": null, "share": 0.4, "nitrogen": 1}, "what": "one periodic stack of amorphous AlN and InGaAs₂(001), with two interfaces", "formula": "Al101Ga24In24As40N109", "method": "A stack is periodic, with two abrupt interfaces on InGaAs₂(001), and has no native oxide, interlayer, hydrogen or fixed charge. Both of the channel's faces end in Ga and In. The insulator has just enough extra anions to take the electrons of the faces' cut bonds. The channel is an unstrained, ordered cell of eight atoms, and not a random alloy. The insulator was melted and quenched between the faces by the learned potential PET-MAD, with every mass set to 25 u, under restraints that keep the channel whole, its back bonds free of anions, the anions apart and the film unpolarised. Then r²SCAN relaxed it for up to about eight steps at one k-point, with the channel's inner planes held, and lined up the two sides by the potentials at their atoms. The insulator's edges are medians over 6 cells of the glass alone, which PET-MAD quenched and r²SCAN relaxed. They are from PBE0 with 1/ε∞ of exact exchange, in one snapshot of PET-MAD's zero-point and 300 K vibrations. The channel's edges are HSE06's at r²SCAN's lattice, with the valence edge raised as spin–orbit coupling raises r²SCAN's. The code is our DFT code, but for the channel's lattice and spin–orbit shift and the glass's ε∞, which are VASP's.", "check_against_measurements": {"summary": "This method failed its check, against internal photoemission from one group on 12 channels and photoemission from seven groups on silicon. Between channels, a change in the insulator's conduction edge over the channel's valence edge was 0.68 eV off (root mean square), where 0.5 was allowed and predicting no change gives 0.70. A change of insulator was 0.69 eV off for electrons, against 0.64, and 0.87 for holes, against 0.92. Without silica, both were about twice as far off as predicting no change. Against internal photoemission, the conduction edges of insulators other than silica lay 0.5 eV too low on silicon, on average, and 0.5 eV too high on germanium. Barriers for holes were 0.7 eV too high on average, and Al₂O₃'s and HfO₂'s on silicon 0.9 to 2.3 eV too high. Nine of the alloy channels weren't compared, SiGe among them. The channel's gap, which the barrier for electrons subtracts, is unchecked, as are the density, the permittivity and the bonds.", "properties": {}}, "caveats": ["The potential feels no long-range field, and it sets where the ions near the interface end up, and so the interface's dipole. Melting eight pairs again in r²SCAN moved their mean barriers by up to 0.7 eV, and the standard errors leave that out.", "A stack has a gap if r²SCAN gives it over 0.3 eV at its one k-point. The others are averaged in, and the mean is unsound if they are the majority.", "By our own rule, a cell is partly crystallised if its cations' strongest Bragg peak is over half a perfect crystal's. Glassy ones have 0.15 to 0.4 of it, and some lie between.", "The hybrid's gaps of these glasses can miss those of real films by about 2 eV either way. Silica's is 9.9 eV against a measured 8.9 (Afanas'ev and Stesmans, 2000)."], "this_stack": {"electron_barrier_ev": 2.121, "hole_barrier_ev": 0.996, "r2scan_gap_at_one_k_point_ev": 0.74}, "mean_of_all_stacks": {"electron_barrier_ev": 1.973, "hole_barrier_ev": 1.145, "percent_with_a_gap": 90.0}, "partly_crystallised": false, "strongest_bragg_peak_of_the_cations": 0.242, "mean_atom_of_the_channel_faces": {"bonds_to_insulator_anions": 1.688, "bonds_to_insulator_cations": 0.625, "bonds_along_the_face": 0.0, "share_with_under_four_bonds": 0.312}, "largest_force_left_ev_angstrom": 0.169, "quench_ps": 13.8, "structure_from_learned_potential": {"lattice_angstrom": [[11.782, 0.0, 0.0], [0.0, 11.782, 0.0], [0.0, 0.0, 34.598]], "sites_fractional": [["Ga", 0.0378, 0.0432, 0.4158], ["In", 0.2848, 0.2654, 0.4287], ["Ga", 0.0577, 0.5596, 0.4156], ["In", 0.2539, 0.7868, 0.4247], ["Ga", 0.4809, 0.9681, 0.4369], ["In", 0.7598, 0.254, 0.4489], ["Ga", 0.4659, 0.4846, 0.4141], ["In", 0.7725, 0.7779, 0.4276], ["As", 0.1225, 0.3765, 0.3875], ["As", 0.3986, 0.1225, 0.3855], ["As", 0.1139, 0.8852, 0.3784], ["As", 0.3853, 0.6473, 0.3819], ["As", 0.6209, 0.3657, 0.3897], ["As", 0.8803, 0.1473, 0.3866], ["As", 0.61, 0.8717, 0.3864], ["As", 0.8888, 0.6354, 0.3844], ["Ga", 0.9989, 0.2529, 0.3407], ["In", 0.2608, 0.0115, 0.3398], ["Ga", 0.0003, 0.7541, 0.3382], ["In", 0.2532, 0.5038, 0.3409], ["Ga", 0.5052, 0.2505, 0.3415], ["In", 0.7521, 0.0063, 0.3437], ["Ga", 0.5079, 0.7557, 0.3389], ["In", 0.7463, 0.4951, 0.3429], ["As", 0.1151, 0.125, 0.298], ["As", 0.385, 0.375, 0.298], ["As", 0.1151, 0.625, 0.298], ["As", 0.385, 0.875, 0.298], ["As", 0.6151, 0.125, 0.298], ["As", 0.885, 0.375, 0.298], ["As", 0.6151, 0.625, 0.298], ["As", 0.885, 0.875, 0.298], ["Ga", 0.0, 0.0, 0.2554], ["In", 0.25, 0.25, 0.2554], ["Ga", 0.0, 0.5, 0.2554], ["In", 0.25, 0.75, 0.2554], ["Ga", 0.5, 0.0, 0.2554], ["In", 0.75, 0.25, 0.2554], ["Ga", 0.5, 0.5, 0.2554], ["In", 0.75, 0.75, 0.2554], ["As", 0.1151, 0.375, 0.2128], ["As", 0.385, 0.125, 0.2128], ["As", 0.1151, 0.875, 0.2128], ["As", 0.385, 0.625, 0.2128], ["As", 0.6151, 0.375, 0.2128], ["As", 0.885, 0.125, 0.2128], ["As", 0.6151, 0.875, 0.2128], ["As", 0.885, 0.625, 0.2128], ["Ga", 0.0, 0.25, 0.1703], ["In", 0.25, 0.0, 0.1703], ["Ga", 0.0, 0.75, 0.1703], ["In", 0.25, 0.5, 0.1703], ["Ga", 0.5, 0.25, 0.1703], ["In", 0.75, 0.0, 0.1703], ["Ga", 0.5, 0.75, 0.1703], ["In", 0.75, 0.5, 0.1703], ["As", 0.1151, 0.125, 0.1277], ["As", 0.385, 0.375, 0.1277], ["As", 0.1151, 0.625, 0.1277], ["As", 0.385, 0.875, 0.1277], ["As", 0.6151, 0.125, 0.1277], ["As", 0.885, 0.375, 0.1277], ["As", 0.6151, 0.625, 0.1277], ["As", 0.885, 0.875, 0.1277], ["Ga", 0.0064, 0.9942, 0.0821], ["In", 0.2541, 0.2502, 0.0851], ["Ga", 0.0023, 0.4986, 0.0867], ["In", 0.2377, 0.7627, 0.0861], ["Ga", 0.5089, 0.9939, 0.0843], ["In", 0.7581, 0.2401, 0.0818], ["Ga", 0.5025, 0.4978, 0.0874], ["In", 0.7475, 0.7607, 0.081], ["As", 0.1308, 0.3889, 0.0423], ["As", 0.4034, 0.135, 0.0452], ["As", 0.1257, 0.8817, 0.035], ["As", 0.3742, 0.6239, 0.0513], ["As", 0.6137, 0.3755, 0.0435], ["As", 0.8999, 0.1148, 0.0336], ["As", 0.6107, 0.8819, 0.0355], ["As", 0.901, 0.6285, 0.0454], ["Ga", 0.047, 0.2411, 0.0036], ["In", 0.2953, 0.0079, 0.9986], ["Ga", 0.0138, 0.7271, 0.9926], ["In", 0.2456, 0.5373, 0.996], ["Ga", 0.5057, 0.2576, 0.9962], ["In", 0.6942, 0.0402, 0.9791], ["Ga", 0.434, 0.7577, 0.0014], ["In", 0.7621, 0.4997, 0.0096], ["N", 0.2591, 0.6028, 0.8903], ["Al", 0.1531, 0.9917, 0.9224], ["Al", 0.9662, 0.674, 0.7669], ["Al", 0.5664, 0.468, 0.7845], ["Al", 0.58, 0.8722, 0.716], ["Al", 0.7669, 0.2833, 0.9337], ["Al", 0.5215, 0.6122, 0.9414], ["Al", 0.6238, 0.9477, 0.8093], ["Al", 0.3869, 0.9141, 0.6551], ["N", 0.0395, 0.4385, 0.8911], ["N", 0.1849, 0.499, 0.8195], ["N", 0.6641, 0.3943, 0.9045], ["Al", 0.198, 0.4651, 0.874], ["N", 0.6751, 0.8722, 0.6306], ["Al", 0.3268, 0.7649, 0.7197], ["N", 0.7138, 0.4094, 0.7644], ["N", 0.795, 0.8556, 0.4777], ["N", 0.0478, 0.935, 0.6703], ["N", 0.7639, 0.0031, 0.8334], ["N", 0.9596, 0.338, 0.7231], ["N", 0.2439, 0.0188, 0.5352], ["N", 0.1979, 0.8409, 0.9169], ["N", 0.379, 0.6444, 0.9616], ["Al", 0.7403, 0.073, 0.7363], ["N", 0.4317, 0.8381, 0.8851], ["Al", 0.9024, 0.6454, 0.5952], ["Al", 0.5694, 0.9875, 0.6296], ["N", 0.8099, 0.7385, 0.5618], ["Al", 0.322, 0.8591, 0.51], ["N", 0.7511, 0.5798, 0.8384], ["N", 0.3524, 0.1979, 0.4831], ["Al", 0.5533, 0.955, 0.5278], ["Al", 0.5701, 0.2644, 0.6255], ["N", 0.3398, 0.2368, 0.8145], ["N", 0.3634, 0.1136, 0.7395], ["N", 0.8346, 0.1208, 0.483], ["Al", 0.7413, 0.9972, 0.4909], ["N", 0.3133, 0.6113, 0.7417], ["Al", 0.1208, 0.4006, 0.6365], ["Al", 0.8475, 0.6696, 0.8715], ["Al", 0.8825, 0.7901, 0.5154], ["N", 0.6425, 0.205, 0.958], ["Al", 0.2491, 0.5186, 0.4739], ["Al", 0.8896, 0.5078, 0.5082], ["Al", 0.2543, 0.0668, 0.4821], ["N", 0.1513, 0.2625, 0.6612], ["Al", 0.4439, 0.7722, 0.5799], ["Al", 0.4749, 0.1462, 0.8258], ["Al", 0.5222, 0.4939, 0.5686], ["N", 0.8616, 0.6046, 0.9195], ["N", 0.6265, 0.978, 0.7559], ["Al", 0.5848, 0.7403, 0.6453], ["Al", 0.4294, 0.3544, 0.4945], ["Al", 0.3854, 0.6734, 0.8703], ["N", 0.1934, 0.7211, 0.6709], ["Al", 0.4522, 0.4126, 0.658], ["Al", 0.8293, 0.387, 0.5967], ["N", 0.6043, 0.7954, 0.8218], ["N", 0.4311, 0.9358, 0.6044], ["Al", 0.0219, 0.153, 0.9188], ["Al", 0.1036, 0.806, 0.8718], ["N", 0.2702, 0.3241, 0.8836], ["Al", 0.1019, 0.2738, 0.7131], ["N", 0.0854, 0.1202, 0.7281], ["Al", 0.3602, 0.8788, 0.8377], ["Al", 0.9412, 0.4391, 0.6834], ["N", 0.5111, 0.1048, 0.5473], ["N", 0.578, 0.0204, 0.4765], ["N", 0.3946, 0.4379, 0.5392], ["N", 0.4509, 0.8344, 0.7464], ["N", 0.8016, 0.3134, 0.8348], ["Al", 0.4383, 0.5249, 0.7191], ["N", 0.5137, 0.9837, 0.6812], ["Al", 0.0961, 0.814, 0.7007], ["N", 0.6683, 0.6077, 0.9616], ["Al", 0.2228, 0.0363, 0.7199], ["Al", 0.9597, 0.0428, 0.5721], ["N", 0.1874, 0.7787, 0.5235], ["N", 0.8764, 0.9532, 0.6058], ["N", 0.0642, 0.6172, 0.5906], ["Al", 0.8227, 0.2932, 0.7409], ["N", 0.8457, 0.396, 0.9624], ["Al", 0.158, 0.1509, 0.5634], ["N", 0.9559, 0.7445, 0.7196], ["N", 0.7394, 0.7989, 0.8955], ["Al", 0.2176, 0.5033, 0.7094], ["N", 0.4827, 0.3868, 0.6061], ["Al", 0.853, 0.6836, 0.6826], ["Al", 0.5845, 0.7818, 0.8754], ["Al", 0.8215, 0.8304, 0.7328], ["N", 0.5608, 0.6685, 0.5964], ["N", 0.0244, 0.9852, 0.7928], ["N", 0.2784, 0.0372, 0.6653], ["N", 0.1246, 0.8699, 0.5969], ["Al", 0.6706, 0.1288, 0.5666], ["Al", 0.7079, 0.4887, 0.6529], ["N", 0.6949, 0.2127, 0.7141], ["N", 0.5928, 0.6167, 0.7684], ["Al", 0.6205, 0.5189, 0.8671], ["Al", 0.0942, 0.4016, 0.7857], ["N", 0.107, 0.7087, 0.7896], ["Al", 0.5095, 0.1549, 0.4959], ["N", 0.8839, 0.8026, 0.9733], ["N", 0.1751, 0.5329, 0.5197], ["N", 0.0126, 0.1749, 0.5377], ["N", 0.4701, 0.3812, 0.7504], ["N", 0.4136, 0.2927, 0.9537], ["Al", 0.9466, 0.3113, 0.8579], ["N", 0.207, 0.4215, 0.5908], ["Al", 0.5387, 0.2694, 0.9215], ["Al", 0.7078, 0.6941, 0.8022], ["Al", 0.079, 0.4796, 0.5622], ["N", 0.8386, 0.7791, 0.7861], ["N", 0.2845, 0.0651, 0.9381], ["Al", 0.06, 0.5954, 0.826], ["N", 0.3315, 0.9242, 0.46], ["N", 0.7026, 0.9789, 0.5457], ["N", 0.0763, 0.0997, 0.6056], ["Al", 0.3387, 0.2822, 0.7617], ["Al", 0.7973, 0.9884, 0.6505], ["N", 0.5148, 0.2254, 0.8719], ["N", 0.2017, 0.3648, 0.7436], ["N", 0.9589, 0.3631, 0.6308], ["N", 0.4609, 0.9926, 0.8161], ["Al", 0.7572, 0.4988, 0.9325], ["N", 0.9381, 0.4258, 0.5509], ["N", 0.0167, 0.0219, 0.9455], ["Al", 0.8935, 0.2799, 0.528], ["N", 0.7577, 0.2653, 0.558], ["Al", 0.75, 0.2126, 0.6628], ["Al", 0.9073, 0.9524, 0.9704], ["N", 0.5758, 0.2956, 0.4908], ["N", 0.1032, 0.2607, 0.9528], ["N", 0.8122, 0.5354, 0.6917], ["N", 0.4275, 0.7612, 0.6676], ["Al", 0.3457, 0.3384, 0.5809], ["Al", 0.9869, 0.8609, 0.6266], ["Al", 0.7661, 0.1616, 0.8125], ["N", 0.9373, 0.7205, 0.6409], ["N", 0.8504, 0.1533, 0.7684], ["Al", 0.8956, 0.913, 0.8115], ["Al", 0.7576, 0.8756, 0.5827], ["Al", 0.8178, 0.9253, 0.8781], ["N", 0.5711, 0.5183, 0.6841], ["Al", 0.1747, 0.7298, 0.5792], ["Al", 0.6349, 0.3064, 0.8461], ["N", 0.8228, 0.3796, 0.4873], ["Al", 0.2545, 0.6281, 0.7922], ["Al", 0.0076, 0.1365, 0.7758], ["N", 0.6495, 0.1217, 0.6225], ["N", 0.6496, 0.5071, 0.5397], ["N", 0.7069, 0.3407, 0.6382], ["N", 0.1238, 0.1108, 0.8782], ["N", 0.2071, 0.8793, 0.7354], ["Al", 0.0173, 0.5851, 0.9132], ["Al", 0.0817, 0.0028, 0.8431], ["Al", 0.2769, 0.2342, 0.9322], ["N", 0.2991, 0.1893, 0.5887], ["Al", 0.8143, 0.4556, 0.8053], ["N", 0.3642, 0.4349, 0.4529], ["Al", 0.0057, 0.2113, 0.6371], ["N", 0.8258, 0.9693, 0.7072], ["N", 0.4563, 0.8343, 0.5317], ["N", 0.9659, 0.9058, 0.8635], ["N", 0.1659, 0.6311, 0.4484], ["N", 0.367, 0.7152, 0.8183], ["N", 0.7852, 0.5429, 0.6079], ["Al", 0.606, 0.2856, 0.7518], ["Al", 0.2838, 0.1933, 0.6436], ["Al", 0.983, 0.0769, 0.4957], ["Al", 0.1236, 0.9108, 0.5434], ["Al", 0.9672, 0.0457, 0.6972], ["N", 0.0126, 0.6763, 0.8687], ["Al", 0.4548, 0.9914, 0.7618], ["N", 0.0868, 0.5066, 0.6765], ["Al", 0.4384, 0.117, 0.6922], ["Al", 0.2842, 0.5343, 0.5597], ["N", 0.4063, 0.8877, 0.9748], ["N", 0.7012, 0.7458, 0.7049], ["Al", 0.3557, 0.9096, 0.9253], ["N", 0.5325, 0.4312, 0.835], ["N", 0.9485, 0.6506, 0.4993], ["Al", 0.6757, 0.5802, 0.7208], ["N", 0.8855, 0.1347, 0.6609], ["N", 0.4357, 0.2453, 0.6621], ["Al", 0.1024, 0.6638, 0.499], ["Al", 0.239, 0.6918, 0.9329], ["Al", 0.4919, 0.7348, 0.7862], ["Al", 0.3231, 0.6531, 0.6479], ["Al", 0.142, 0.8647, 0.7851], ["Al", 0.7817, 0.7225, 0.9438], ["N", 0.3387, 0.5054, 0.6739], ["N", 0.1103, 0.6286, 0.9599], ["Al", 0.1981, 0.2263, 0.8458], ["N", 0.3165, 0.6661, 0.5907], ["N", 0.1084, 0.0817, 0.4609], ["N", 0.5344, 0.6321, 0.889], ["N", 0.2002, 0.8958, 0.8356], ["Al", 0.6868, 0.3687, 0.5198], ["Al", 0.0762, 0.6385, 0.6473], ["Al", 0.3778, 0.0568, 0.5704], ["N", 0.6115, 0.2023, 0.801], ["N", 0.059, 0.2645, 0.816], ["Al", 0.984, 0.3604, 0.9343], ["Al", 0.1518, 0.9881, 0.6343], ["Al", 0.4047, 0.3328, 0.8527], ["Al", 0.6971, 0.624, 0.571], ["N", 0.9579, 0.5203, 0.7919], ["N", 0.9771, 0.9411, 0.5279], ["N", 0.9016, 0.243, 0.9063]]}, "structure_after_r2scan": {"lattice_angstrom": [[11.782, 0.0, 0.0], [0.0, 11.782, 0.0], [0.0, 0.0, 34.598]], "sites_fractional": [["Ga", 0.0237, 0.0359, 0.4156], ["In", 0.2771, 0.2533, 0.4286], ["Ga", 0.0439, 0.5505, 0.4184], ["In", 0.2429, 0.7724, 0.4258], ["Ga", 0.4672, 0.9535, 0.4372], ["In", 0.7473, 0.2318, 0.4502], ["Ga", 0.4591, 0.4742, 0.4151], ["In", 0.7616, 0.7638, 0.4258], ["As", 0.1145, 0.369, 0.3883], ["As", 0.3945, 0.1161, 0.3849], ["As", 0.1067, 0.8766, 0.3792], ["As", 0.3815, 0.64, 0.3827], ["As", 0.6153, 0.3573, 0.3901], ["As", 0.8741, 0.1458, 0.3851], ["As", 0.6026, 0.8663, 0.3855], ["As", 0.8849, 0.63, 0.3825], ["Ga", 0.9959, 0.2495, 0.3404], ["In", 0.2537, 0.0042, 0.3409], ["Ga", 0.9973, 0.7502, 0.3379], ["In", 0.2476, 0.498, 0.3424], ["Ga", 0.5003, 0.2465, 0.3416], ["In", 0.7476, 0.0014, 0.3443], ["Ga", 0.5027, 0.7499, 0.3388], ["In", 0.7413, 0.4894, 0.3435], ["As", 0.1151, 0.125, 0.298], ["As", 0.385, 0.375, 0.298], ["As", 0.1151, 0.625, 0.298], ["As", 0.385, 0.875, 0.298], ["As", 0.6151, 0.125, 0.298], ["As", 0.885, 0.375, 0.298], ["As", 0.6151, 0.625, 0.298], ["As", 0.885, 0.875, 0.298], ["Ga", 0.0, 0.0, 0.2554], ["In", 0.25, 0.25, 0.2554], ["Ga", 0.0, 0.5, 0.2554], ["In", 0.25, 0.75, 0.2554], ["Ga", 0.5, 0.0, 0.2554], ["In", 0.75, 0.25, 0.2554], ["Ga", 0.5, 0.5, 0.2554], ["In", 0.75, 0.75, 0.2554], ["As", 0.1151, 0.375, 0.2128], ["As", 0.385, 0.125, 0.2128], ["As", 0.1151, 0.875, 0.2128], ["As", 0.385, 0.625, 0.2128], ["As", 0.6151, 0.375, 0.2128], ["As", 0.885, 0.125, 0.2128], ["As", 0.6151, 0.875, 0.2128], ["As", 0.885, 0.625, 0.2128], ["Ga", 0.0, 0.25, 0.1703], ["In", 0.25, 0.0, 0.1703], ["Ga", 0.0, 0.75, 0.1703], ["In", 0.25, 0.5, 0.1703], ["Ga", 0.5, 0.25, 0.1703], ["In", 0.75, 0.0, 0.1703], ["Ga", 0.5, 0.75, 0.1703], ["In", 0.75, 0.5, 0.1703], ["As", 0.1151, 0.125, 0.1277], ["As", 0.385, 0.375, 0.1277], ["As", 0.1151, 0.625, 0.1277], ["As", 0.385, 0.875, 0.1277], ["As", 0.6151, 0.125, 0.1277], ["As", 0.885, 0.375, 0.1277], ["As", 0.6151, 0.625, 0.1277], ["As", 0.885, 0.875, 0.1277], ["Ga", 0.0, 0.9991, 0.0828], ["In", 0.2569, 0.2457, 0.0852], ["Ga", 0.008, 0.4907, 0.0869], ["In", 0.2342, 0.7627, 0.0847], ["Ga", 0.5088, 0.9927, 0.0847], ["In", 0.7516, 0.2469, 0.0834], ["Ga", 0.4987, 0.5003, 0.0874], ["In", 0.7479, 0.7606, 0.0816], ["As", 0.1266, 0.3733, 0.041], ["As", 0.398, 0.1233, 0.0439], ["As", 0.1135, 0.8914, 0.0344], ["As", 0.3594, 0.6109, 0.0506], ["As", 0.5985, 0.3679, 0.0436], ["As", 0.8819, 0.1179, 0.0352], ["As", 0.6041, 0.871, 0.0356], ["As", 0.8915, 0.6113, 0.047], ["Ga", 0.0356, 0.2272, 0.0024], ["In", 0.2885, 0.9974, 0.9963], ["Ga", 0.978, 0.6635, 0.9867], ["In", 0.2421, 0.5064, 0.9922], ["Ga", 0.4924, 0.2457, 0.9956], ["In", 0.6861, 0.0504, 0.9969], ["Ga", 0.4048, 0.7323, 0.998], ["In", 0.7501, 0.484, 0.0095], ["N", 0.239, 0.5783, 0.8884], ["Al", 0.1424, 0.9739, 0.9198], ["Al", 0.9468, 0.6488, 0.7657], ["Al", 0.5517, 0.4419, 0.7833], ["Al", 0.561, 0.847, 0.7152], ["Al", 0.7544, 0.2639, 0.9342], ["Al", 0.506, 0.5873, 0.9406], ["Al", 0.6059, 0.9202, 0.8085], ["Al", 0.3708, 0.8907, 0.6545], ["N", 0.0204, 0.4111, 0.8888], ["N", 0.1665, 0.4734, 0.818], ["N", 0.6472, 0.3732, 0.9067], ["Al", 0.1805, 0.4402, 0.8719], ["N", 0.6602, 0.8496, 0.6293], ["Al", 0.3095, 0.7381, 0.7185], ["N", 0.6961, 0.3776, 0.7654], ["N", 0.775, 0.8279, 0.4781], ["N", 0.0308, 0.9104, 0.6697], ["N", 0.7459, 0.976, 0.8326], ["N", 0.9405, 0.3107, 0.7222], ["N", 0.2299, 0.997, 0.5345], ["N", 0.1792, 0.8187, 0.9168], ["N", 0.3598, 0.6183, 0.959], ["Al", 0.7224, 0.0457, 0.7357], ["N", 0.4131, 0.8096, 0.8842], ["Al", 0.8875, 0.6204, 0.5951], ["Al", 0.5541, 0.9637, 0.6291], ["N", 0.7965, 0.7129, 0.5609], ["Al", 0.3064, 0.8447, 0.5107], ["N", 0.7336, 0.5534, 0.8385], ["N", 0.3397, 0.1812, 0.4827], ["Al", 0.5391, 0.9342, 0.5276], ["Al", 0.5538, 0.2397, 0.6256], ["N", 0.3229, 0.2102, 0.8143], ["N", 0.3472, 0.0874, 0.739], ["N", 0.8228, 0.0871, 0.4763], ["Al", 0.7262, 0.972, 0.4899], ["N", 0.2965, 0.5837, 0.7407], ["Al", 0.104, 0.3747, 0.6362], ["Al", 0.8297, 0.6451, 0.8707], ["Al", 0.8686, 0.7659, 0.5147], ["N", 0.6339, 0.183, 0.959], ["Al", 0.2408, 0.5024, 0.4743], ["Al", 0.8756, 0.4876, 0.5079], ["Al", 0.2403, 0.051, 0.4819], ["N", 0.1346, 0.2368, 0.6609], ["Al", 0.4297, 0.7498, 0.5792], ["Al", 0.4567, 0.1181, 0.8258], ["Al", 0.5077, 0.4729, 0.5688], ["N", 0.8471, 0.584, 0.9196], ["N", 0.6086, 0.9505, 0.7552], ["Al", 0.5709, 0.7179, 0.645], ["Al", 0.4192, 0.3359, 0.4946], ["Al", 0.3674, 0.6461, 0.869], ["N", 0.178, 0.6964, 0.6704], ["Al", 0.4363, 0.3889, 0.657], ["Al", 0.8123, 0.3629, 0.5978], ["N", 0.5866, 0.7679, 0.8211], ["N", 0.4158, 0.9132, 0.6037], ["Al", 0.0068, 0.1302, 0.9189], ["Al", 0.0838, 0.7817, 0.871], ["N", 0.2538, 0.3009, 0.8827], ["Al", 0.0837, 0.2471, 0.7126], ["N", 0.0682, 0.0937, 0.7277], ["Al", 0.3411, 0.8505, 0.8367], ["Al", 0.9232, 0.4135, 0.6829], ["N", 0.4967, 0.0832, 0.5471], ["N", 0.5648, 0.0011, 0.4765], ["N", 0.3802, 0.4172, 0.5392], ["N", 0.4328, 0.8081, 0.7458], ["N", 0.7827, 0.285, 0.8351], ["Al", 0.42, 0.4953, 0.7188], ["N", 0.4976, 0.9593, 0.6804], ["Al", 0.0792, 0.789, 0.6998], ["N", 0.6529, 0.5894, 0.9614], ["Al", 0.2059, 0.0099, 0.7188], ["Al", 0.9428, 0.0201, 0.5712], ["N", 0.1748, 0.7587, 0.5239], ["N", 0.8616, 0.9288, 0.6047], ["N", 0.0501, 0.5965, 0.5899], ["Al", 0.804, 0.2665, 0.7407], ["N", 0.8335, 0.3776, 0.9624], ["Al", 0.1416, 0.1296, 0.5634], ["N", 0.9378, 0.7197, 0.7185], ["N", 0.7206, 0.7758, 0.8949], ["Al", 0.2002, 0.476, 0.7086], ["N", 0.4685, 0.3624, 0.6055], ["Al", 0.8378, 0.6567, 0.6815], ["Al", 0.5662, 0.7552, 0.8744], ["Al", 0.8031, 0.8045, 0.7312], ["N", 0.5453, 0.6445, 0.596], ["N", 0.0062, 0.9584, 0.7918], ["N", 0.2613, 0.0117, 0.6644], ["N", 0.1094, 0.8478, 0.5966], ["Al", 0.6566, 0.106, 0.5666], ["Al", 0.6907, 0.463, 0.6531], ["N", 0.6761, 0.1854, 0.7139], ["N", 0.5783, 0.5913, 0.7675], ["Al", 0.6034, 0.4916, 0.8667], ["Al", 0.0758, 0.3754, 0.7847], ["N", 0.0892, 0.6822, 0.7877], ["Al", 0.4961, 0.1352, 0.4963], ["N", 0.8731, 0.7788, 0.9718], ["N", 0.1624, 0.5118, 0.5193], ["N", 0.9961, 0.1531, 0.5369], ["N", 0.4528, 0.3544, 0.7501], ["N", 0.402, 0.2785, 0.9526], ["Al", 0.9293, 0.2852, 0.8574], ["N", 0.1913, 0.3984, 0.5906], ["Al", 0.5284, 0.2521, 0.9206], ["Al", 0.6906, 0.6669, 0.8017], ["Al", 0.0658, 0.4597, 0.5622], ["N", 0.8204, 0.7522, 0.7849], ["N", 0.2753, 0.0458, 0.9357], ["Al", 0.042, 0.5705, 0.824], ["N", 0.318, 0.91, 0.4599], ["N", 0.6895, 0.9572, 0.5447], ["N", 0.0591, 0.0765, 0.6047], ["Al", 0.3212, 0.256, 0.7614], ["Al", 0.7821, 0.9634, 0.6495], ["N", 0.4991, 0.2007, 0.8719], ["N", 0.1836, 0.3384, 0.743], ["N", 0.9431, 0.3376, 0.6305], ["N", 0.4428, 0.9648, 0.8159], ["Al", 0.7416, 0.4789, 0.9329], ["N", 0.9244, 0.409, 0.551], ["N", 0.008, 0.0016, 0.9461], ["Al", 0.8837, 0.2648, 0.5299], ["N", 0.7449, 0.2429, 0.5576], ["Al", 0.7337, 0.1874, 0.6628], ["Al", 0.9669, 0.8958, 0.978], ["N", 0.5644, 0.2745, 0.49], ["N", 0.0905, 0.2415, 0.9517], ["N", 0.7936, 0.5111, 0.692], ["N", 0.4115, 0.738, 0.667], ["Al", 0.33, 0.3158, 0.5807], ["Al", 0.9711, 0.8364, 0.6258], ["Al", 0.7483, 0.1334, 0.8118], ["N", 0.9225, 0.6959, 0.6403], ["N", 0.8321, 0.1263, 0.7678], ["Al", 0.8772, 0.8864, 0.8102], ["Al", 0.7431, 0.8515, 0.5816], ["Al", 0.8003, 0.8994, 0.8767], ["N", 0.5525, 0.4919, 0.6835], ["Al", 0.1609, 0.7088, 0.5795], ["Al", 0.6163, 0.2774, 0.8432], ["N", 0.8113, 0.3572, 0.4879], ["Al", 0.2365, 0.6021, 0.7908], ["Al", 0.989, 0.11, 0.7751], ["N", 0.6326, 0.0986, 0.6217], ["N", 0.6336, 0.486, 0.5388], ["N", 0.6918, 0.3155, 0.6381], ["N", 0.1059, 0.085, 0.8773], ["N", 0.1905, 0.8533, 0.7346], ["Al", 0.0012, 0.5572, 0.9096], ["Al", 0.0627, 0.9767, 0.842], ["Al", 0.2658, 0.215, 0.9307], ["N", 0.2827, 0.1669, 0.5883], ["Al", 0.7962, 0.4284, 0.8052], ["N", 0.3563, 0.4197, 0.4527], ["Al", 0.9889, 0.1861, 0.6369], ["N", 0.8083, 0.9433, 0.7063], ["N", 0.4421, 0.8131, 0.5307], ["N", 0.9477, 0.8805, 0.8629], ["N", 0.1596, 0.6171, 0.4489], ["N", 0.3492, 0.6882, 0.8172], ["N", 0.769, 0.5195, 0.6084], ["Al", 0.5876, 0.2571, 0.7518], ["Al", 0.2678, 0.1687, 0.6434], ["Al", 0.9679, 0.0557, 0.4948], ["Al", 0.1083, 0.8893, 0.5434], ["Al", 0.95, 0.0198, 0.6967], ["N", 0.9934, 0.6512, 0.8665], ["Al", 0.4365, 0.9643, 0.7616], ["N", 0.0693, 0.4815, 0.6759], ["Al", 0.4244, 0.0926, 0.6921], ["Al", 0.2697, 0.5123, 0.5601], ["N", 0.3896, 0.8658, 0.974], ["N", 0.681, 0.7221, 0.7022], ["Al", 0.3398, 0.8835, 0.9241], ["N", 0.5165, 0.4043, 0.8341], ["N", 0.9372, 0.6277, 0.4965], ["Al", 0.6548, 0.5624, 0.7186], ["N", 0.8685, 0.1087, 0.6604], ["N", 0.42, 0.2201, 0.6615], ["Al", 0.0915, 0.644, 0.4995], ["Al", 0.218, 0.667, 0.9305], ["Al", 0.4744, 0.7084, 0.7852], ["Al", 0.3083, 0.6288, 0.6475], ["Al", 0.1237, 0.8381, 0.784], ["Al", 0.7644, 0.7034, 0.9426], ["N", 0.3214, 0.4793, 0.673], ["N", 0.0926, 0.5942, 0.9566], ["Al", 0.1809, 0.2017, 0.8449], ["N", 0.3022, 0.6439, 0.5906], ["N", 0.0952, 0.0674, 0.4608], ["N", 0.5166, 0.6052, 0.8883], ["N", 0.1808, 0.8685, 0.835], ["Al", 0.6736, 0.3469, 0.5204], ["Al", 0.0616, 0.6137, 0.6468], ["Al", 0.3632, 0.0356, 0.5703], ["N", 0.5926, 0.1727, 0.8005], ["N", 0.0409, 0.2381, 0.8155], ["Al", 0.9692, 0.3378, 0.9333], ["Al", 0.1341, 0.9653, 0.6339], ["Al", 0.3888, 0.3071, 0.8519], ["Al", 0.6825, 0.5998, 0.5711], ["N", 0.939, 0.4943, 0.7909], ["N", 0.9632, 0.9192, 0.5268], ["N", 0.8859, 0.2195, 0.9069]]}, "definitions": "The barrier for holes is the channel's valence edge less the insulator's, and that for electrons is the insulator's conduction edge less the channel's. By our own rule, the glass's valence edge passes over one filled level for every 20 anions, which in oxides usually puts it 0.2 to 0.7 eV under the highest, and with nitrogen can put it further. Its conduction edge passes over up to as many empty levels that are spread over fewer than ten atoms.", "run_times": ["r²SCAN and HSE06 on the channel's crystal in our DFT code (8 atoms): 279 s on 16 vCPUs (AMD EPYC).", "melt, quench and vibrations of the glass with PET-MAD, 6 runs (142 atoms): 3,089 to 3,964 s each on 4 vCPUs (AMD EPYC).", "r²SCAN relaxation of the glass in our DFT code, 6 runs (142 atoms): 77 to 174 s each on 16 vCPUs (AMD EPYC, Intel Xeon).", "levels of the glass in our DFT code, once with HSE06 and twice with dielectric-dependent PBE0, 6 runs (142 atoms): 147 to 551 s each on 16 vCPUs (AMD EPYC, Intel Xeon).", "melt and quench of the insulator on the channel with PET-MAD, 10 runs (298 atoms): 671 to 1,492 s each on 16 vCPUs (AMD EPYC, Intel Xeon).", "r²SCAN relaxation of the stack in our DFT code, 10 runs (298 atoms): 387 to 1,276 s each on 16 vCPUs (Intel Xeon)."]}